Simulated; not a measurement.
{"formula": "Mn4SiSb2", "space_group": "I4/mcm", "property": "relaxed structure and formation energy", "method": {"name": "r²SCAN", "program": "dft", "known_error": "On magnetic metals in our tests, it missed measured formation enthalpies by 0.08 eV per atom and volumes by 2% on average. Its competing phases and elements may have used any of our builds. Put on one zero, their energies agreed within 0.13 meV per atom in nine of ten, but about one magnetic run in fifty ended in another state."}, "notes": ["A learned potential took the relaxation's first steps, and DFT finished it. No distortion of lower symmetry was looked for, except any that an order of spins or orbitals brings, so the crystal may be unstable against one.", "The values with spin–orbit coupling rest on a further run, with no atom moved and the spins started along c. All the others leave it out.", "The hull is built from a list of measured and predicted phases of these elements, in the same method. Most of those were relaxed by a learned potential and then loosely by DFT, which in a few left the potential's cell as it was.", "In our tests the cohesive energies of 22 transition metals missed by 0.4 eV per atom on average, and a compound carries its elements' errors in proportion.", "The states at the Fermi level are averaged over about 0.1 eV.", "Our list of phases has no other structure of this formula, so none was compared.", "r²SCAN can give a metal moments that are too large, or that the real one lacks, and can choose the wrong order.", "r²SCAN's large moments on Mn made several metals' volumes over 5% too large in our tests."], "caution": "Some of these results are doubtful; see the notes after them.", "values": {"formation_energy_eV_per_atom": -0.178, "energy_above_hull_meV_per_atom": 105, "cohesive_energy_eV_per_atom": 3.42, "band_gap_eV": 0.0, "states_at_fermi_level_per_eV_per_atom": 0.49, "unenhanced_sommerfeld_coefficient_mJ_per_K2_per_mol_of_atoms": 1.16, "density_g_per_cm3": 6.63, "volume_Å3_per_atom": 17.59, "magnetic_order": "antiferromagnetic", "kind_of_order_is_decided_in_this_method": true, "net_moment_μB_per_formula_unit": 0.0, "formation_energy_with_spin_orbit_eV_per_atom": -0.176, "band_gap_with_spin_orbit_eV": 0.0, "states_at_fermi_level_with_spin_orbit_per_eV_per_atom": 0.49, "dimensions_of_bonding": 3, "is_polar": false, "nearest_neighbours_Å": {"Si–Si": 2.42, "Mn–Si": 2.54, "Mn–Sb": 2.76}, "neighbours": {"Mn": "2 Si at 2.54 Å, 4 Sb (2 at 2.76 and 2 at 2.91 Å) and 5 Mn (2 at 2.94, 2 at 2.98 and 1 at 3.02 Å)", "Si": "2 Si at 2.42 Å and 8 Mn at 2.54 Å", "Sb": "8 Mn (4 at 2.76 and 4 at 2.91 Å)"}, "shortest_distances_of_other_pairs_Å": {"Sb–Sb": 3.76}, "lowest_mixture_of_other_formulas": [{"formula": "MnSb", "space_group": "P6_3/mmc", "share_of_atoms": 0.571, "formation_energy_eV_per_atom": -0.235, "structure_is_from": "the Materials Project"}, {"formula": "Mn5Si3", "space_group": "P6_3/mcm", "share_of_atoms": 0.286, "formation_energy_eV_per_atom": -0.378, "structure_is_from": "the Materials Project"}, {"formula": "Mn3Si", "space_group": "I4/mmm", "share_of_atoms": 0.143, "formation_energy_eV_per_atom": -0.283, "structure_is_from": "our own calculations"}], "energy_above_that_mixture_meV_per_atom": 105}, "structure": {"cell": {"a": 10.088, "c": 4.839}, "sites": [["Mn", "16k", 0.0829, 0.2052, 0], ["Si", "4a", 0, 0, 0.25], ["Sb", "8h", 0.1491, 0.6491, 0]], "relaxed_in": "r²SCAN", "before_relaxation": {"source": "a guess, made by putting other elements into another crystal's structure, and relaxing or resizing it with learned potentials", "space_group": "I4/mcm", "cell": {"a": 10.012, "c": 4.768}, "sites": [["Mn", "16k", 0.0826, 0.2036, 0], ["Si", "4a", 0, 0, 0.25], ["Sb", "8h", 0.1465, 0.6465, 0]]}}, "notes_on_the_results": {"notes": ["The formation energy is relative to antiferromagnetic δ-Mn (lower in r²SCAN than its usual form), diamond Si and rhombohedral Sb.", "The relaxed crystal is itself among the listed phases, one built by analogy with a form of V₄SiSb₂.", "Against the structure on which the magnetic orders were first compared, the lowest one's relaxation strains the crystal by up to 2.4% and shifts atoms by up to 0.07 Å."]}, "run_times": {"relaxation_and_ground_state": ["The learned potential PET-OMat, first guess at the structure, which DFT may not use (14 atoms): 9 s on 4 vCPUs (Intel Xeon).", "r²SCAN single point, 2 runs (14 atoms, spin-polarised): 14 s (45 k-points) and 27 s (160 k-points, light settings) on 4 vCPUs (Intel Xeon).", "r²SCAN single point, 33 runs (spin-polarised): from 6 s to 38 s (both of those: 14 atoms, 160 k-points, light settings) on 16 vCPUs, summing to 11 min.", "r²SCAN relaxation, 3 runs (spin-polarised): from 20 s (14 atoms, 180 k-points, 6 steps) to 41 s (28 atoms, 80 k-points, 5 steps) on 16 vCPUs (Intel Xeon), summing to 87 s.", "r²SCAN single point with band energies (28 atoms, 180 k-points, bands at 72 k-points, spin-polarised): 87 s on 16 vCPUs (Intel Xeon).", "r²SCAN single point with density of states (28 atoms, 54 k-points, 432-point k-mesh for the density of states, spin-polarised): 42 s on 16 vCPUs (Intel Xeon).", "r²SCAN+SOC single point with density of states (28 atoms, 54 k-points, 432-point k-mesh for the density of states): 2.4 min on 16 vCPUs (Intel Xeon).", "Together these used 4.6 vCPU-hours."]}}